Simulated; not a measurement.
{"formula": "FeSe", "space_group": "P4/nmm", "property": "relaxed structure and ground state", "method": {"name": "optB88-vdW", "program": "VASP 6.6.1", "in_general": "The crystal is relaxed with density functional theory in VASP, a plane-wave PAW code, using optB88-vdW, a nonlocal van der Waals functional, with spin. DFT starts from a learned potential's guess (PET-MAD or PET-OMat) where that lies near the starting structure, and from the starting structure too where the guess goes far. A few collinear magnetic orders are tried wherever a moment survives, and the relaxation keeps the starting symmetry unless such an order lowers it. All this is at 0 K, for perfectly ordered crystals, without zero-point energy, spin–orbit coupling or a Hubbard U. VASP gives the energies, forces and stresses, and our own optimiser moves the atoms and the cell, with the stress corrected for the finite cutoff.", "caveats": ["This functional's exchange is a GGA's, which makes a magnetic insulator's gap far too narrow, or closes it. In our test rev-vdW-DF2 gave NiCl₂ 1.0 eV, where HSE06 gave 4.2.", "The ground state's runs didn't search the filling of the open d or f shell, so a state of lower energy, perhaps with a gap, may have been missed."]}, "notes": ["This functional's exchange is a GGA's, which makes a magnetic insulator's gap far too narrow, or closes it. In our test rev-vdW-DF2 gave NiCl₂ 1.0 eV, where HSE06 gave 4.2."], "structure": {"origin_choice": 2, "cell": {"a": 3.707, "c": 5.631}, "sites": [["Fe", "2a", 0.75, 0.25, 0], ["Se", "2c", 0.25, 0.25, 0.2607]], "relaxed_in": "optB88-vdW", "starting_structure": "a measured one from the Crystallography Open Database", "before_relaxation": {"space_group": "P4/nmm", "origin_choice": 2, "cell": {"a": 3.774, "c": 5.522}, "sites": [["Fe", "2a", 0.75, 0.25, 0], ["Se", "2c", 0.25, 0.25, 0.2653]]}}, "values": {"volume_Å3_per_atom": 19.34, "density_g_per_cm3": 5.79, "formation_energy_eV_per_atom": -0.288, "band_gap_eV": 0.0, "magnetic_order": "antiferromagnetic", "net_spin_moment_μB_per_formula_unit": 0.0, "largest_atomic_spin_moment_μB": 1.91}, "measured": ["Measured at 295 K: a = 3.774 Å and c = 5.522 Å (Greenfield et al., Chemistry of Materials, 2014; COD 4002152). The relaxed volume is 1.6% smaller. In the measured cell, the relaxed fractional coordinates put every atom within 0.03 Å of its measured place."], "notes_on_the_results": {"notes": ["Relaxed FeSe: space group P4/nmm, 4 atoms in the primitive cell, 19.34 Å³ per atom, 5.79 g/cm³", "Neighbours: Fe has 4 Se at 2.36 Å and 4 Fe at 2.62 Å [FeSe₄ tetrahedron, angles 103 to 113°]. Se has 4 Fe at 2.36 Å.", "The strongest bonds, judged by their lengths, form layers, and the shortest contact between those is Se–Se at 3.76 Å.", "DFT ends in this structure both from the starting structure and from a learned potential's guess.", "Formation energy: −0.288 eV per atom, from ferromagnetic bcc Fe (space group Im-3m) and trigonal Se (space group P3_121).", "Magnetism: antiferromagnetic, with no net moment. Spins are opposed in half of the Fe–Fe pairs at 2.62 Å and in all at 3.71 Å. The spins form alternating (110) layers, 2.6 Å apart. The moments within atomic spheres, whose radii are about 0.4 of each atom's shortest bond and so grow with it, are Fe ±1.91 μB.", "This is the lowest state found from 23 collinear starts. On one structure close to the final one, rougher runs with fewer k-points give the states these energies in meV per Fe, by the share of Fe–Fe pairs that are opposed: this order (half at 2.62 Å and none at 5.63 Å), −125; half at 2.62 Å and all at 5.63 Å, −123; all at 2.62 Å and none at 5.63 Å, −95; all at 2.62 Å and all at 5.63 Å, −94; parallel (0.1 μB on Fe), 0. With each relaxed and with the full k-points, this state lies 76 meV per Fe below the state without moments. The list leaves out further states, from −0.5 up.", "This order strains the crystal by up to 0.6%, which is averaged out in the structure above.", "Band gap (optB88-vdW): none, so it is a metal. The density of states at the Fermi level, averaged over about 0.1 eV, is 0.39 per eV per atom."]}, "run_times": {"this_calculation": ["VASP, optB88-vdW single point, 27 runs (light settings): from 19 s (4 atoms, 288 k-points) to 3.5 min (8 atoms, 144 k-points, spin-polarised) on 16 vCPUs, summing to 36 min.", "VASP, optB88-vdW single point, 2 runs (16 atoms, spin-polarised, light settings): 3.0 min (72 k-points) and 5.8 min (96 k-points) on 32 vCPUs.", "The learned potential PET-OMat, finite-difference Hessian to precondition DFT's relaxation, 19 runs: from 7 s (4 atoms) to 11 s (8 atoms) on 4 vCPUs (Intel Xeon), summing to 2.7 min.", "VASP, optB88-vdW relaxation, 19 runs (spin-polarised): from 1.9 min (4 atoms, 256 k-points, 3 steps) to 22 min (4 atoms, 96 k-points, 15 steps) on 16 vCPUs, summing to 2.8 h.", "VASP, optB88-vdW single point with band energies (8 atoms, 300 k-points, bands at 158 k-points, spin-polarised): 6.6 min on 16 vCPUs (AMD EPYC).", "Together these used 61 vCPU-hours."]}}